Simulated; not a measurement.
{"formula": "CoPtO2", "space_group": "R-3m", "property": "barrier to an atom's migration", "of": {"atom": "O", "mechanism": "vacancy", "path": "the easiest that leads in all three directions"}, "method": {"name": "r²SCAN+U (U = 2.3 eV on Co) in a supercell, on paths from nudged elastic bands in the learned potential PET-MAD", "program": "The DFT code, with UPET 0.3.1 and ASE 3.30 for the paths"}, "notes": ["The barrier is the least energy, above the lowest form of one isolated vacancy, at which the hops that were found join into one network in three directions. The energy to make the vacancy, its binding to other defects, and zero-point motion are left out.", "The supercell has 64 atoms and repeats every 8.8 Å, with the crystal's lattice held. The vacancy is neutral, since the crystal comes out as a metal. If the real one has a gap, its vacancy may be charged, and have another barrier.", "The potential's own values and the size corrections come from structures that the learned potential PET-MAD relaxed and DFT didn't. The potential was trained on r²SCAN.", "Each energy has its own size correction, for the strain between the defect and its periodic copies, which the potential finds in a cell of 256 atoms.", "Fixed settings of the search for hops, unless a run says otherwise: BFGS relaxes the defect's forms to 0.015 eV/Å or for 150 steps, whichever comes first. A band starts with 5 to 9 images between its ends, and has springs of 1 eV/Å² and the improved tangent. FIRE moves it to 0.3 eV/Å or for 25 steps, and then, with its top image climbing and looser limits for the others, to 0.04 eV/Å or for 80 steps. A band that passes a resting place is split there. A top image that hasn't settled is then moved on its own, by BFGS. A hop is given up if its ends relax to other places, if over 0.12 eV/Å is left on its top image, or if an atom jumps over 2.2 Å between images. In a larger cell BFGS relaxes each form and saddle to 0.01 eV/Å or for 110 steps, with a saddle kept from moving along its band. Any band still running 120 minutes into the search is stopped, and so is any relaxation at 180 minutes.", "Fixed settings of DFT's correction of a hop: it takes up to 10 quasi-Newton steps, which start from the potential's force constants and move no atom over 0.2 Å. They end once the next is predicted to change the energy by under 0.02 eV, or 0.06 after the last that is allowed, and that change is added. A saddle whose first forces reach 0.15 eV/Å (rms) is also tested by a step off it.", "The values leave out spin–orbit coupling."], "caution": "Some of these results are doubtful; see the notes after them.", "values": {"barrier_in_all_three_directions_eV": 6.35, "hops_calculated_in_DFT": [{"between": "two O sites", "length_Å": 3.99, "direction": "along c", "saddle_above_the_lowest_form_eV": 4.72}, {"between": "two O sites", "length_Å": 2.54, "saddle_above_the_lowest_form_eV": 6.35}], "neighbours_of_the_moving_atom": {"at_the_limiting_saddle": "2 Co at 1.70 Å, 2 more Co at 2.37 Å and 4 O at 2.42 Å", "nearest_other_atom_there": "Pt at 2.97 Å", "nearest_Co_there_had_they_not_moved": "1.41 Å", "nearest_Co_when_it_is_on_its_lattice_site": "3 at 1.90 Å"}, "size_correction_in_the_barrier_eV": -0.07, "by_the_learned_potential_alone": {"barrier_in_all_three_directions_eV": 4.89, "energies_along_the_limiting_hop_without_size_correction_eV": [0.0, 0.84, 3.55, 4.96, 3.76, 0.96, 0.03], "limiting_hop_bows_by_Å": 0.0}}, "structure": {"cell": {"a": 2.825, "c": 17.808}, "sites": [["Co", "3a", 0, 0, 0], ["Pt", "3b", 0, 0, 0.5], ["O", "6c", 0, 0, 0.3879]], "relaxed_in": "r²SCAN+U (U = 2.3 eV on Co)", "starting_structure": "a calculated one from the Materials Project"}, "ground_state": {"method": "r²SCAN+U", "program": "dft", "energy_above_hull_meV_per_atom": 0, "magnetic_order": "none"}, "notes_on_the_results": {"notes": ["On the potential's vacancy and saddle, r²SCAN+U found forces of 0.27 eV/Å (rms). Relaxing them in r²SCAN+U moved atoms by up to 0.07 Å. That took 1 step for the vacancy and 1 step for the saddle.", "The easiest path, which crosses the crystal in the ab plane, takes 4.57 eV, by a calculation that rests partly on structures which only the potential relaxed.", "The potential's own barrier is rough, as any over 3 eV is, since a potential learns few cells that are so squeezed.", "In the supercell the potential has 3.68 eV for the saddle that limits its own easiest path, and on the same structures, with no atom moved, a second potential, PET-OMat, has 3.14 eV.", "The search follows a limited number of forms and hops, and can miss a lower path. Of 5 candidate hops, 4 were followed to a saddle.", "The remaining notes are on the crystal's structure and ground state.", "The crystal comes out as a metal with its U, which suits insulators: a U favours moments, and an order of charges or orbitals that would open a gap can be missed."]}, "run_times": {"this_property": ["The learned potential PET-MAD, relaxations and nudged elastic bands for a vacancy's hops (63 atoms, at least 4 paths, minima and saddles relaxed again with 255 atoms): 6.7 min on 16 vCPUs (AMD EPYC).", "The learned potential PET-MAD, finite-difference Hessian to precondition DFT's steps, 3 runs (63 atoms): 35 to 42 s each on 4 vCPUs, summing to 1.9 min.", "r²SCAN+U single point, 6 runs (63 atoms, 108 k-points): 2.2 to 7.2 min each on 16 vCPUs (AMD EPYC), summing to 28 min.", "r²SCAN+U single point (63 atoms, 108 k-points): 7.3 min on 32 vCPUs (Intel Xeon).", "Together these used 13 vCPU-hours."]}}